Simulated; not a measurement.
{"formula": "RbAgMnCl5", "space_group": "C2/c", "property": "magnetic ground state among collinear orders", "method": {"name": "r²SCAN+U+rVV10 (U = 1.7 eV on Mn)", "program": "dft", "known_error": "On oxides and halides with a U in our tests, it told rightly whether a magnet has a net moment or is an antiferromagnet in 158 of 184, missed measured ordered moments by 0.3 μB on average, and gave an order to 10 of 11 that really have none. Its competing phases and elements may have used any of our builds. Put on one zero, their energies agreed within 0.13 meV per atom in nine of ten, but about one magnetic run in fifty ended in another state."}, "notes": ["The moments are spins alone, and a site's is that within a sphere whose radius is about 0.4 of its atom's shortest bond.", "A label such as Cl1 counts that element's sites, in the structure's order.", "In our tests on five chlorides and bromides, the gap in r²SCAN with a U was up to 1.5 eV too narrow."], "caution": "Some of these results are doubtful; see the notes after them.", "structure": {"cell": {"a": 9.016, "b": 11.623, "c": 9.026, "beta": 110.5}, "sites": [["Rb", "4e", 0, 0.3571, 0.25], ["Ag", "4a", 0, 0, 0], ["Mn", "4e", 0, 0.7, 0.25], ["Cl", "4e", 0, 0.0709, 0.25], ["Cl", "8f", 0.1228, 0.1907, 0.6022], ["Cl", "8f", 0.1778, 0.4125, 0.95]], "relaxed_in": "r²SCAN+U+rVV10 (U = 1.7 eV on Mn)", "starting_structure": "a calculated one from the Alexandria database"}, "values": {"magnetic_order": "antiferromagnetic", "kind_of_order_is_decided_in_this_method": true, "net_moment_μB_per_formula_unit": 0.0, "site_moments_μB": {"Ag": [0.17, -0.17], "Mn": [4.29, -4.29], "Cl1": [0.04, -0.04], "Cl2": [0.04, -0.04], "Cl3": [0.03, -0.03]}, "list_of_orders": [{"order": "the ground state's order (spins opposed in all of the Mn–Mn pairs at 5.27 Å and all at 6.48 Å)", "energy_meV_per_magnetic_atom": -11.5}, {"order": "spins opposed in none of the Mn–Mn pairs at 5.27 Å and all at 6.48 Å", "energy_meV_per_magnetic_atom": -11.1}, {"order": "spins opposed in all of the Mn–Mn pairs at 5.27 Å and none at 6.48 Å", "energy_meV_per_magnetic_atom": -3.6}, {"order": "spins opposed in half of the Mn–Mn pairs at 5.27 Å and all at 6.48 Å", "energy_meV_per_magnetic_atom": -1.7}, {"order": "parallel spins", "energy_meV_per_magnetic_atom": 0}]}, "ground_state": {"method": "r²SCAN+U+rVV10", "program": "dft", "energy_above_hull_meV_per_atom": 77}, "notes_on_the_results": {"notes": ["By their coarse meshes of k-points, the list's energies can be several meV off.", "The crystal's relaxation moved far from the starting structure.", "Spins are opposed in all of the Mn–Mn pairs at 5.27 Å and in all at 6.48 Å. The spins form alternating (001) layers, 4.2 Å apart.", "This is the lowest state found from 16 collinear starts. The list's distances and energies, per Mn, are from rougher runs with fewer k-points, on the structure relaxed from parallel spins. With the full k-points, and relaxed only where that promised a gain, this state lies 11.0 meV per Mn below parallel spins. Relaxing this order promised next to no gain, so its structure is the one to which the parallel start relaxed. In the list, the states at −3.6 and 0 are metals.", "The electrons with a U may settle in several states, and this is the lowest that a search found in this cell."]}}